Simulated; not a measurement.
{"formula": "Y6GeTe2S3", "space_group": "C2/m", "property": "optical response and colour of a metal", "method": {"name": "r²SCAN", "program": "dft", "known_error": "In our tests on 21 metals, its reflectance near 633 nm missed the measured one by 4 percentage points in the median, but by 19 to 28 in copper, TiN and AuAl₂, and in an earlier test by 38 in VN."}, "notes": ["The spectrum is that of independent particles, without local fields or spin–orbit coupling. The free electrons' damping isn't calculated, but taken as 0.1 eV. The transitions between bands are smeared by 0.1 eV, and their lifetimes, which would smooth peaks and dips, are left out.", "A reflectance is a flat surface's at normal incidence, and the colour is that of its mirror reflection in daylight. They and ε are means over polarisations. The film is free-standing and has that mean ε, and the sunlight is AM1.5G. The sphere is far smaller than the wavelength, and a value for a range is a mean over photon energy. The dip is the lowest clear local minimum from 390 to 750 nm, and its place is only rough.", "The lowest plasmon is taken as the first energy at which ε₁ rises through zero with an ε₂ under 2, or under 5 if that zero is sharp. The strongest peak of energy loss can lie far higher. Over 8 eV ε₁ often grazes zero, so the plasmon can be many eV wide, and another zero could have counted. Its energy hasn't been tested against measurement."], "values": {"unscreened_plasma_energy_of_free_electrons_eV": 3.36, "least_unscreened_plasma_energy_over_polarisations_eV": 3.11, "polarisation_of_plasmon_and_onset": "in the direction in which the crystal conducts best", "lowest_plasmon_eV": 16.65, "interband_onset_eV": null, "reflectance_percent": {"450 nm": 28, "550 nm": 26, "633 nm": 33, "650 nm": 34}, "permittivity_at_633_nm": {"ε1": 1.0, "ε2": 6.7}, "dip_in_reflectance": {"wavelength_nm": 530, "reflectance_percent": 26}, "interband_ε2": {"0.5 eV": 32, "0.75 eV": 22, "1 eV": 25, "1.25 eV": 11, "1.5 eV": 7.0, "2 eV": 6.4, "3 eV": 6.1, "5 eV": 6.8}, "colour_CIELAB": {"L*": 60, "a*": 6, "b*": 0, "C*": 6}, "sunlight_absorbed_by_an_opaque_piece_percent": 55, "daylight_through_a_10_nm_film_percent": 55, "width_of_hyperbolic_range_eV": 0.0, "absorption_of_a_small_sphere_in_water_um2_per_um3": {"400 to 700 nm": 22, "700 to 1350 nm": 13}, "mean_interband_ε2_from_800_to_2500_nm": 18}, "structure": {"cell": {"a": 7.137, "b": 12.337, "c": 7.11, "beta": 109.56}, "sites": [["Y", "4i", 0.2155, 0, 0.7248], ["Y", "8j", 0.2449, 0.1542, 0.2737], ["Ge", "2a", 0, 0, 0], ["Te", "4g", 0, 0.3344, 0], ["S", "2d", 0, 0.5, 0.5], ["S", "4h", 0, 0.1746, 0.5]], "relaxed_in": "r²SCAN", "starting_structure": "a calculated one from the Alexandria database"}, "ground_state": {"method": "r²SCAN", "program": "dft", "energy_above_hull_meV_per_atom": 48, "magnetic_order": "none"}, "notes_on_the_results": {"notes": ["The free electrons' plasma energy is 3.36 eV (3.5 along b, 3.4 at 5° from a and 3.1 nearly perpendicular to the ab plane). The plasmon is given for light polarised in the direction in which the crystal conducts best. That polarisation's ε₁ first rises through zero at 1.72 eV, but with an ε₂ of 7.0 that is too damped to count as a plasmon. The lowest zero that is sharp, or has little loss, is the plasmon at 16.65 eV.", "Up to 8 eV, the mean ε₂ of the transitions between bands has a local peak of 8.1 at 5.9 eV. For light polarised in the direction in which the crystal conducts best, the ε₂ of the transitions between bands is already over 1 at 0.3 eV, the lowest energy that is looked at, so no onset is given. A clear window, in which it stays under 1 just above the plasmon, is looked for only where the plasmon lies under 5 eV.", "At 633 nm, depending on the polarisation, the reflectance runs from 31 to 34%, a contrast of 3 points.", "Between 0.5 and 5 eV, a small sphere of it in water absorbs with its most prominent peak at 2.12 eV, where its cross-section for each volume is 22 μm² per μm³ and ε is 0.91 + 5.6i for the polarisation that absorbs most. By 5 eV that cross-section has risen further, to 32. The sphere's plasmon needs ε₁ near −3.5 and a small ε₂.", "From 6.76 eV to 7.10 eV, ε₁ is negative for one polarisation and positive for another, and that is the widest of several such stretches. But to count as hyperbolic it has to be larger in size than ε₂ in both, and no such range is 0.05 eV wide. Within that stretch it comes nearest at 6.94 eV, where ε is −0.55 + 7.5i at 15° from a and 0.62 + 7.9i along b."]}, "run_times": {"this_property": ["r²SCAN single point with independent-particle optics (12 atoms, 6×6×6 k-mesh, 178 bands, k·p interpolation between the k-points): 43 s on 16 vCPUs (AMD EPYC)."]}}